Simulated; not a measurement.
{"formula": "CaLa2Ga", "space_group": "Cmcm", "property": "electric field gradients and quadrupole couplings", "method": {"name": "r²SCAN", "program": "dft", "known_error": "In our tests on 74 crystals, none a known magnet or with a U, 83 quadrupole couplings lay typically 10% from the measured ones, but small ones can be far off, and in four salts with nearly degenerate d orbitals Fe's Mössbauer splittings were mostly 1.6 to 3 times too large."}, "notes": ["The gradients are for atoms at rest. Vzz is the tensor's principal value of largest size. A coupling is the size of eQVzz/h, for the isotope's tabulated quadrupole moment Q (Stone, IAEA, INDC(NDS)-0833, 2021).", "The gradients are those of the magnetic state, whose order, uneven filling of the orbitals or slight distortion can give a site a gradient or an asymmetry that the structure's symmetry forbids. Where it makes a site's atoms differ, the largest is given. An NQR line leaves out the hyperfine field of that order, which would split it.", "The remaining notes are on the crystal's structure and ground state.", "r²SCAN can give a metal moments that are too large, or that the real one lacks, and can choose the wrong order."], "caution": "Some of these results are doubtful; see the notes after them.", "values": {"sites": {"Ca": {"Vzz_1e21_V_per_m2": 2.0, "asymmetry": 0.08, "isotope": "43Ca", "quadrupole_coupling_size_MHz": 1.97, "highest_NQR_line_MHz": 0.422}, "La": {"Vzz_1e21_V_per_m2": 6.24, "asymmetry": 0.28, "isotope": "139La", "quadrupole_coupling_size_MHz": 31.1, "highest_NQR_line_MHz": 6.61}, "Ga": {"Vzz_1e21_V_per_m2": 5.18, "asymmetry": 0.94, "Vzz_axis": "along a", "isotope": "69Ga", "quadrupole_coupling_size_MHz": 21.4, "highest_NQR_line_MHz": 12.2}}}, "structure": {"cell": {"a": 4.025, "b": 13.635, "c": 9.917}, "sites": [["Ca", "4c", 0, 0.067, 0.25], ["La", "8f", 0, 0.3547, 0.0614], ["Ga", "4c", 0, 0.7377, 0.25]], "relaxed_in": "r²SCAN", "starting_structure": "a calculated one from the Alexandria database"}, "ground_state": {"method": "r²SCAN", "program": "dft", "energy_above_hull_meV_per_atom": 100, "magnetic_order": "antiferromagnetic"}, "notes_on_the_results": {"notes": ["By Löwdin's projections, Ga's p orbital along the axis of Vzz holds 0.73 electrons, and the two across it 0.86 each on average. These counts move charge from anions to cations, so they compare only between sites with like neighbours, and to about 0.03 electron. In our tests an imbalance of under 0.2 electron followed the gradient poorly.", "At Ca and La, a coarser mesh of k-points may change the gradient by up to a quarter, or by 0.04 × 10²¹ V/m² where it is small.", "Where the asymmetry is near 1, Vzz's sign and axis say little.", "The remaining notes are on the crystal's structure and ground state.", "Started from a learned potential's guess instead, DFT relaxes the crystal into another form, with space group Cmcm and 34.10 Å³ per atom, which is 3 meV per atom lower."]}, "run_times": {"this_property": ["r²SCAN single point with electric field gradients, 2 runs (16 atoms, spin-polarised): 53 s (168 k-points) and 92 s (360 k-points) on 16 vCPUs (AMD EPYC).", "r²SCAN single point (16 atoms, 160 k-points, spin-polarised): 72 s on 16 vCPUs (AMD EPYC).", "Together these used 58 vCPU-minutes."]}}